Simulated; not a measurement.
{"formula": "Li3Np2PuSe6", "space_group": "C2/m", "property": "refractive index and optical absorption", "method": {"name": "r²SCAN by independent particles, moved to HSE06's gap, without excitons, local fields, phonons or spin–orbit coupling", "program": "dft", "known_error": "We have no test on magnets, and in our tests on 54 other crystals with direct gaps over 1.2 eV, it missed the refractive index measured below the gap by 3% on average."}, "notes": ["Spin–orbit coupling, which is left out, splits a partly filled f shell, and may change the gap and this spectrum markedly.", "The onsets share the error of HSE06's gap. We have no test on such magnets, and in our tests on four magnetic dioxides of actinides HSE06 missed the measured gap by 0.3 eV on average.", "Coordinates of k are in the reciprocal axes of the conventional cell.", "The remaining notes are on the crystal's structure and ground state.", "A partly filled 5f shell has several states in r²SCAN, and a calculation can end in one that is up to 0.1 eV per atom above the lowest, with another gap and another ranking of the magnetic orders.", "The ground state's moments on neptunium and plutonium are the spins alone, without the orbital moments that spin–orbit coupling brings. The real moments on neptunium and plutonium, and their order, may be quite different, or they may vanish.", "r²SCAN puts the filled 5f levels of neptunium and plutonium too high and the empty ones too low, so the real gap may be much wider than r²SCAN's.", "r²SCAN can choose the wrong magnetic order, or give one to a crystal that really has none."], "caution": "Some of these results are doubtful; see the notes after them.", "structure": {"cell": {"a": 7.237, "b": 12.579, "c": 6.929, "beta": 110.36}, "sites": [["Li", "2a", 0, 0, 0], ["Li", "4g", 0, 0.3366, 0], ["Np", "4h", 0, 0.1673, 0.5], ["Pu", "2d", 0, 0.5, 0.5], ["Se", "4i", 0.253, 0, 0.7563], ["Se", "8j", 0.2487, 0.1666, 0.2437]], "relaxed_in": "r²SCAN", "starting_structure": "a calculated one from the Alexandria database"}, "values": {"refractive_index_at_long_wavelengths": 2.66, "electronic_permittivity": 7.05, "refractive_index_at_589_nm": 2.78, "refractive_index_at_589_nm_by_polarisation": {"at 8° from c": 2.59, "along b": 2.68, "nearly perpendicular to the bc plane": 3.1}, "birefringence_at_long_wavelengths": 0.458, "birefringence_at_589_nm": 0.508, "abbe_number": null, "onset_of_direct_absorption_at_1_per_μm_eV": 1.7, "onset_above_band_gap_eV": 0.38, "onset_of_direct_absorption_at_10_per_μm_eV": 1.8, "direct_absorption_at_589_nm_per_μm": 15, "efficiency_of_an_ideal_solar_cell_0.5_μm_thick_by_direct_absorption_percent": 21.8}, "ground_state": {"method": "r²SCAN", "program": "dft", "energy_above_hull_meV_per_atom": 4, "magnetic_order": "ferromagnetic", "kind_of_order_is_decided_in_this_method": false}, "notes_on_the_results": {"notes": ["Every transition is moved up by 1.10 eV, which makes the least direct gap 1.59 eV, as in HSE06. The band gap in HSE06 is 1.33 eV, and without phonons nothing is absorbed between the two.", "The transition across r²SCAN's least direct gap, at the zone-boundary point k = (0.5, 0.5, 0), is forbidden or nearly so: its Kane energy 2|p|²/m is under 0.01 eV. The first transition at that point whose mean Kane energy is 1 eV or more lies 0.88 eV higher.", "Some polarisation reaches 1 per μm at 1.65 eV, and at 1.79 eV all of them do, a spread of 0.13 eV. The first polarisation lies at 5° from a and the last nearly perpendicular to the ab plane, 79° apart.", "Up to 9 eV, the mean ε₂, smoothed by 0.1 eV, has peaks of 4.4 at 2.0 eV, 6.7 at 5.9 eV and 10 at 8.2 eV.", "Light of 589 nm lies above the direct gap, so the index there is the real part of a complex one, which we haven't tested and which can change fast with the wavelength. The mean index doesn't rise from 656 nm to 486, where it is 2.91 and 2.55, so it has no Abbe number.", "Sunlight (AM1.5G) offers 35.3 mA/cm² above the band gap of 1.33 eV, of which a film 500 nm thick on a mirror, with no reflection at its front, absorbs 23.2 by direct transitions. With only the radiative loss of a perfect absorber with that gap, a film's efficiency would be 21.8%. That is as uncertain as the absorption near the edge.", "The shift exceeds the gap that it corrects, so the strength of the absorption near the edge is uncertain. Where that absorption is strong, the index is uncertain too, even at long wavelengths. In a magnet one shift for all transitions is crude, and those within an ion's own shell, which colour many such crystals, are missing. With Np and Pu, spin–orbit coupling could lower the edge by anything from almost nothing to about 1.2 eV, and no value from this spectrum is corrected for that. If p, d or f levels of Np and Pu form a band edge, spin–orbit coupling mixes them, which can brighten a weak or forbidden transition, though not one that parity forbids, and can shrink the spread between polarisations. r²SCAN misplaces the f levels of Np and Pu, so the transitions from or to them are unreliable.", "The remaining notes are on the crystal's structure and ground state.", "The magnetic order is undecided, since the lowest states are too close to rank with confidence.", "The gap depends on the order: in r²SCAN and on the same k-points, another state, with opposed spins and no net moment, has a gap that is 0.10 eV wider."]}, "run_times": {"this_property": ["HSE06 single point with band energies, 2 runs (12 atoms, 3×3×3 k-mesh, bands at 10 k-points, spin-polarised): 33 to 51 min each on 16 vCPUs (Intel Xeon).", "PBEsol+U single point, 2 runs (12 atoms, 12 k-points, spin-polarised): 30 s to 3.0 min each on 4 vCPUs (Intel Xeon).", "PBEsol+U search for the lowest filling of the orbitals (12 atoms, 12 k-points, spin-polarised, light settings): 8.6 min on 4 vCPUs (Intel Xeon).", "r²SCAN single point with independent-particle optics, 2 runs (12 atoms, 150 k-points, spin-polarised): 4.3 min (1 k-point for the optics, 52 empty bands) and 31 min (91 empty bands, k·p interpolation between the k-points) on 16 vCPUs (Intel Xeon).", "Together these used 33 vCPU-hours."]}}